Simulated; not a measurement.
{"formula": "RuPdGa2", "space_group": "Fm-3m", "property": "plasma frequency and Fermi velocity", "method": {"name": "r²SCAN", "program": "The DFT code and BoltzTraP2 26.3.1", "known_error": "In our tests on 28 metals, its plasma frequencies missed the measured ones by 13% in the median and were mostly too high, most of all in the magnets Fe and FeSn, at 1.7 and 2.6 times the measured."}, "notes": ["BoltzTraP2 interpolated the bands from 328 irreducible k-points. The sums over the Fermi surface are at 300 K, without spin–orbit coupling. The plasma frequency is Drude's, unscreened. All electrons are taken to have one mean free path λ, which isn't calculated. Correlations that make electrons heavier are left out."], "caution": "The crystal's structure or ground state is in some doubt; see the notes after the results.", "values": {"plasma_frequency_eV": 5.35, "rms_fermi_velocity_1e5_m_per_s": 6.06, "resistivity_times_mean_free_path_1e-16_ohm_m2": 12.5}, "structure": {"cell": {"a": 6.055}, "sites": [["Ru", "4a", 0, 0, 0], ["Pd", "4b", 0.5, 0.5, 0.5], ["Ga", "8c", 0.25, 0.25, 0.25]], "relaxed_in": "r²SCAN", "starting_structure": "a calculated one from the Alexandria database"}, "ground_state": {"method": "r²SCAN", "program": "dft", "energy_above_hull_meV_per_atom": 82, "magnetic_order": "none"}, "notes_on_the_results": {"notes": ["On their own k-mesh, these sums have 0.41 states per eV and atom at the Fermi level.", "The remaining notes are on the crystal's structure and ground state.", "Another structure of this formula, one from Alexandria in space group P4/mmm, lies 62 meV per atom below the crystal."]}, "run_times": {"this_property": ["r²SCAN single point with band energies, 5 runs (4 atoms, 9×9×9 k-mesh): from 6 s (bands at 56 k-points) to 18 s (bands at 328 k-points) on 4 vCPUs (Intel Xeon), summing to 63 s.", "BoltzTraP2, band interpolation and Boltzmann transport, 3 runs (4 atoms, 4 bands): from 10 s (120 irreducible k-points) to 13 s (56 irreducible k-points) on 4 vCPUs (AMD EPYC), summing to 34 s.", "Together these used 6.5 vCPU-minutes."]}}